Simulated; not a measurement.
{"formula": "Zn5TeSe4", "space_group": "I-4m2", "property": "dielectric response", "method": {"name": "r²SCAN perturbation theory, at 0 K", "program": "dft", "known_error": "In our tests against measurements, in r²SCAN, electronic permittivities of main-group and closed-shell compounds were typically 4% too high (65 crystals), and static ones under 20 were 4% off (85, mostly measured at room temperature)."}, "notes": ["The indices and the reflectance, at normal incidence, hold well below the gap and above the vibrations, and the polarisability is by Clausius and Mossotti's relation. A single permittivity is a mean over directions, and the single index and the reflectance follow from the mean electronic permittivity. The principal indices are listed lowest first, and the birefringence is their spread.", "Tensors have x along a and y in the plane of a and b, and a Born tensor is that of the atom at its site's listed position, with a row for each direction of the field. An element's sites are numbered in the structure's order.", "The listed frequencies are harmonic, at Γ and transverse, with each degenerate set given once. Stability away from Γ wasn't calculated.", "The static permittivity is for a cell that keeps its shape, so it leaves out any part from a piezoelectric strain.", "The values leave out spin–orbit coupling.", "The remaining notes are on the crystal's structure and ground state.", "The gap in r²SCAN is typically 20 to 30% too narrow, by our tests.", "With spin–orbit coupling a gap in r²SCAN is usually too narrow, so it needn't be nearer the real one than the gap without."], "caution": "Some of these results are doubtful; see the notes after them.", "values": {"static_permittivity": 9.81, "electronic_permittivity": 6.75, "ionic_permittivity": 3.06, "refractive_index": 2.6, "principal_refractive_indices": [2.593, 2.6, 2.6], "birefringence": 0.007, "reflectance_below_the_gap": 0.197, "electronic_polarisability_Å3_per_formula_unit": 37.4, "static_permittivity_tensor": [[9.84, 0, 0], [0, 9.84, 0], [0, 0, 9.74]], "electronic_permittivity_tensor": [[6.76, 0, 0], [0, 6.76, 0], [0, 0, 6.72]], "born_charges_e": [{"site": "Zn1", "mean": 2.12}, {"site": "Zn2", "mean": 1.97, "tensor": [[2.01, 0, 0], [0, 1.94, 0], [0, 0, 1.97]]}, {"site": "Zn3", "mean": 2.11, "tensor": [[2.14, 0, 0], [0, 2.1, 0], [0, 0, 2.1]]}, {"site": "Te", "mean": -1.75, "tensor": [[-1.67, 0, 0], [0, -1.67, 0], [0, 0, -1.9]]}, {"site": "Se1", "mean": -2.13, "tensor": [[-2.13, 0, 0], [0, -2.13, 0], [0, 0, -2.12]]}, {"site": "Se2", "mean": -2.14, "tensor": [[-2.19, 0, 0], [0, -2.19, 0], [0, 0, -2.06]]}], "infrared_active_frequencies_cm-1": [48, 53, 66, 72, 86, 157, 187, 197, 197, 200, 202, 205, 206, 230], "permittivity_that_each_adds": [0.0, 0.0, 0.0, 0.0, 0.0, 0.01, 0.21, 0.9, 0.59, 1.23, 0.02, 0.01, 0.1, 0.0], "other_optical_frequencies_cm-1": [92, 165, 213, 235], "highest_polar_longitudinal_frequency_cm-1": 239}, "structure": {"cell": {"a": 4.078, "c": 28.681}, "sites": [["Zn", "2a", 0, 0, 0], ["Zn", "4e", 0, 0, 0.1937], ["Zn", "4e", 0, 0, 0.4033], ["Te", "2c", 0, 0.5, 0.25], ["Se", "4f", 0, 0.5, 0.0483], ["Se", "4f", 0, 0.5, 0.6451]], "relaxed_in": "r²SCAN", "starting_structure": "a calculated one from the Materials Project"}, "ground_state": {"method": "r²SCAN", "program": "dft", "energy_above_hull_meV_per_atom": 15, "magnetic_order": "none"}, "notes_on_the_results": {"notes": ["The k-mesh may be coarse for the vibrations. It wasn't refined further, since a small error in their forces would change the static permittivity by under 4%.", "Of the 3.06 that the ions add to the mean permittivity, 1.23 comes from the vibration at 200 cm⁻¹ (kinetic energy 51% Zn and 48% Se), 0.90 from that at 197 cm⁻¹ (61% Zn, 28% Se and 10% Te) and 0.59 from that at 197 cm⁻¹ (53% Se and 46% Zn). The lowest vibration that adds 0.1 or more is at 187 cm⁻¹ (61% Zn and 38% Te), and adds 0.21. The polar vibrations' mean frequency, weighted by what each adds and taken over inverse squares, is 198 cm⁻¹.", "The lowest optical vibration's kinetic energy is 46% Zn, 31% Te and 23% Se, and the highest one's 55% Zn and 45% Se."]}, "run_times": {"this_property": ["r²SCAN DFPT Γ-point phonons, permittivity and Born charges with their ground state (10 atoms, 81 k-points, 392-point k-mesh for the density and further k-points of its own for the field's response): 68 s on 16 vCPUs (AMD EPYC)."]}}